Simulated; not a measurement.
{"formula": "ZnGeP2", "space_group": "I-42d", "property": "the optical frequencies, with the atoms that move in each", "method": {"name": "lattice dynamics at Γ, starting from the crystal as relaxed in AM05", "program": "VASP 6.6.1", "run_in": "AM05", "as_run": ["VASP calculated the vibrations at Γ from displacements in AM05, for the relaxed crystal."], "in_general": "The harmonic frequencies at the zone centre of the primitive cell are calculated in the ground state's own method and magnetic order, for a metal or an insulator. They leave out the longitudinal shift, anharmonicity and the rest of the zone, so they can't show that a crystal is stable. Against 15 or more crystals' measurements, r²SCAN's and HSE06's highest frequency was typically 2 or 3% off, more if soft. Our DFT code gives the force constants, or VASP the forces on displaced atoms, from which our own scripts take them. The scripts impose the crystal's symmetry and the acoustic sum rule, and find the modes."}, "notes": ["VASP calculated the vibrations at Γ from displacements in AM05, for the relaxed crystal."], "structure": {"cell": {"a": 5.433, "c": 10.718}, "sites": [["Zn", "4a", 0, 0, 0], ["Ge", "4b", 0, 0, 0.5], ["P", "8d", 0.2524, 0.25, 0.125]], "relaxed_in": "AM05", "starting_structure": "a measured one from the Crystallography Open Database"}, "values": {"lowest_optical_vibration_at_Γ_in_cm⁻¹": 96, "highest_vibration_at_Γ_without_the_longitudinal_shift_in_cm⁻¹": 385}, "notes_on_the_results": {"notes": ["Optical vibrations at Γ in cm⁻¹, each with the element that has the largest share of its kinetic energy: 96 (×2, 60% Zn), 119 (48% Zn), 121 (63% Zn), 138 (×2, 53% Ge), 201 (×2, 54% Zn), 239 (65% Ge), 316 (100% P), 319 (100% P), 327 (×2, 80% P), 337 (74% P), 353 (100% P), 358 (×2, 73% P), 369 (×2, 73% P), 376 (85% P), 385 (82% P). In a polar crystal these are the transverse frequencies.", "Each element's frequency in cm⁻¹, if one of its atoms moved in every primitive cell, all in step, with the other atoms held, as a root mean square over sites and directions: Zn 175, Ge 218 and P 320. The root mean square of all the frequencies at Γ, with the three acoustic ones as zero, is 266 cm⁻¹."]}, "run_times": {"this_calculation": ["VASP, AM05 forces in one displaced cell for Γ phonons, 7 runs (8 atoms, 147 k-points): 50 to 83 s each on 16 vCPUs, summing to 7.3 min."]}}